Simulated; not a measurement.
{"formula": "Sr2Ni2Ir", "space_group": "Immm", "property": "electric field gradients and quadrupole couplings", "method": {"name": "r²SCAN", "program": "our DFT code", "known_error": "These runs use our DFT code's usual PAW data, as the ground state did."}, "notes": ["The gradients are for atoms at rest. Vzz is the tensor's principal value of largest size. A coupling is the size of eQVzz/h, for the isotope's tabulated quadrupole moment Q (Stone, IAEA, INDC(NDS)-0833, 2021).", "Spin–orbit coupling is left out, which can move the gradients at and beside Ir. In our tests it moved some heavy elements' by next to nothing, and Bi's in Bi₂Se₃ by over half.", "The gradients are those of the magnetic state, whose order, uneven filling of the orbitals or slight distortion can give a site a gradient or an asymmetry that the structure's symmetry forbids. Where it makes a site's atoms differ, the largest is given. An NQR line leaves out the hyperfine field of that order, which would split it."], "caution": "Some of these results are doubtful; see the notes after them.", "structure": {"cell": {"a": 4.304, "b": 5.171, "c": 9.381}, "sites": [["Sr", "4i", 0, 0, 0.3075], ["Ni", "4g", 0, 0.2313, 0], ["Ir", "2b", 0, 0.5, 0.5]], "relaxed_in": "r²SCAN", "starting_structure": "a calculated one from the Alexandria database"}, "values": {"sites": {"Sr": {"Vzz_1e21_V_per_m2": -6.45, "asymmetry": 0.14, "isotope": "87Sr", "quadrupole_coupling_size_MHz": 47.6, "highest_NQR_line_MHz": 7.91}, "Ni": {"Vzz_1e21_V_per_m2": 3.58, "asymmetry": 0.31, "isotope": "61Ni", "quadrupole_coupling_size_MHz": 14.0, "highest_NQR_line_MHz": 7.12}, "Ir": {"Vzz_1e21_V_per_m2": -9.11, "asymmetry": 0.53, "Vzz_axis": "along a", "isotope": "191Ir", "quadrupole_coupling_size_MHz": 180, "highest_NQR_line_MHz": 93.9}}}, "ground_state": {"method": "r²SCAN", "program": "our DFT code", "energy_above_hull_meV_per_atom": 46, "magnetic_order": "ferromagnetic", "kind_of_order_is_decided_in_this_method": false}, "notes_on_the_results": {"notes": ["By Löwdin's projections in our DFT code, Ir's d orbitals hold 8.18 electrons, and dxy + dx²−y² − (dxz + dyz)/2 − dz² is +0.35, with z along the axis of Vzz. These counts move charge from anions to cations, so they compare only between sites with like neighbours, and to about 0.03 electron. A positive imbalance makes Vzz more positive, but uneven p orbitals, which aren't counted, often outweigh it.", "The gradient at Ir is less sure than the known error says.", "The gradient at Ni is less sure than the known error says. In our repeats of gradients over 0.3 × 10²¹ V/m² that passed our other checks, our DFT code's and VASP's sizes differed by over a quarter at 17 of 48 sites of Ni, against 4% of the sites of most other elements.", "At Sr and Ni, a coarser mesh of k-points may change the gradient by up to a quarter, or by 0.04 × 10²¹ V/m² where it is small.", "The remaining notes are on the crystal's structure and ground state.", "The magnetic order is undecided, since the lowest states are too close to rank with confidence. DFT often gives a metal weak moments that the real one lacks, so this one's may not be real."]}, "run_times": {"this_property": ["Our DFT code, r²SCAN single point with electric field gradients (5 atoms, 4,000 k-points, spin-polarised): 88 s on 16 vCPUs (Intel Xeon).", "Our DFT code, r²SCAN single point with electric field gradients on a coarser k-mesh as a check (5 atoms, 2,000 k-points, spin-polarised): 78 s on 4 vCPUs (Intel Xeon).", "Our DFT code, r²SCAN single point (5 atoms, 864 k-points, spin-polarised): 2.0 min on 4 vCPUs (AMD EPYC).", "Together these used 37 vCPU-minutes."]}}